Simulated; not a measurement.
{"formula": "Y2Co3Ge5", "space_group": "Ibam", "property": "plasma frequency and Fermi velocity", "method": {"name": "r²SCAN", "program": "The DFT code and BoltzTraP2 26.3.1", "known_error": "In our tests on 28 metals, its plasma frequencies missed the measured ones by 13% in the median and were mostly too high, most of all in the magnets Fe and FeSn, at 1.7 and 2.6 times the measured."}, "notes": ["BoltzTraP2 interpolated the bands from 4048 irreducible k-points. The sums over the Fermi surface are at 300 K, without spin–orbit coupling. The plasma frequency is Drude's, unscreened. All electrons are taken to have one mean free path λ, which isn't calculated. Correlations that make electrons heavier are left out.", "These are the figures of the magnetic order that is given, and can change much with that order.", "The remaining notes are on the crystal's structure and ground state.", "r²SCAN can give a metal moments that are too large, or that the real one lacks, and can choose the wrong order."], "structure": {"cell": {"a": 9.609, "b": 11.604, "c": 5.775}, "sites": [["Y", "8j", 0.2345, 0.3639, 0], ["Co", "4a", 0, 0, 0.25], ["Co", "8j", 0.1056, 0.639, 0], ["Ge", "4b", 0.5, 0, 0.25], ["Ge", "8g", 0, 0.2282, 0.25], ["Ge", "8j", 0.1632, 0.0948, 0]], "relaxed_in": "r²SCAN", "starting_structure": "a calculated one from the Materials Project"}, "values": {"plasma_frequency_eV": 2.67, "rms_fermi_velocity_1e5_m_per_s": 3.04, "resistivity_times_mean_free_path_1e-16_ohm_m2": 23.0, "lowest_plasma_frequency_eV": 2.5, "highest_plasma_frequency_eV": 2.8, "resistivity_times_mean_free_path_along_best_axis_1e-16_ohm_m2": 22.2, "resistivity_times_mean_free_path_along_worst_axis_1e-16_ohm_m2": 24.8, "spin_polarisation_of_current_percent": 21}, "ground_state": {"method": "r²SCAN", "program": "dft", "energy_above_hull_meV_per_atom": 0, "magnetic_order": "ferromagnetic"}, "notes_on_the_results": {"notes": ["The plasma frequency is 2.80 eV along c, 2.70 along b and 2.50 along a, with a root mean square of 2.67.", "The resistivity times λ is 22.2 × 10⁻¹⁶ Ω m² along c, 22.3 along b and 24.8 along a, with a harmonic mean of 23.0.", "The mean plasma frequency is 2.07 eV for the majority spin and 1.68 eV for the minority spin, which add in squares. In these sums the two spins have 0.21 and 0.26 states per eV and atom, with root-mean-square velocities of 3.53 and 2.58 × 10⁵ m/s. With one relaxation time, the current's spin polarisation is 21%, in favour of the majority spin.", "The remaining notes are on the crystal's structure and ground state.", "The crystal's relaxation began in space group C2/c with 20 atoms in the primitive cell, and ended within 0.03 Å of the higher symmetry of space group Ibam."]}, "run_times": {"this_property": ["r²SCAN single point with band energies, 21 runs (20 atoms, 324 k-points, spin-polarised): from 57 s (bands at 84 k-points) to 2.3 min (bands at 450 k-points) on 16 vCPUs (AMD EPYC), summing to 38 min.", "BoltzTraP2, band interpolation and Boltzmann transport, 4 runs (20 atoms, 15 bands): from 4 s (84 irreducible k-points) to 13 s (1,455 irreducible k-points) on 4 vCPUs (AMD EPYC), summing to 26 s.", "BoltzTraP2, band interpolation and Boltzmann transport (20 atoms, 15 bands, 4,048 irreducible k-points): 37 s on 32 vCPUs (AMD EPYC).", "Together these used 10 vCPU-hours."]}}